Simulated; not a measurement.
{"formula": "C7H15NaO7Te", "space_group": "P2_1", "property": "refractive index and optical absorption", "method": {"name": "r²SCAN+rVV10 by independent particles, moved to HSE06's gap, without excitons, local fields, phonons or spin–orbit coupling", "program": "dft", "known_error": "In our tests on 54 crystals with direct gaps over 1.2 eV, it missed the refractive index measured below the gap by 3% on average, while Abbe numbers were about a quarter too high, and absorption near the edge was often only half the measured."}, "notes": ["Local fields would lower the index and the absorption most for light polarised perpendicular to its chains. If p, d or f levels of Te form a band edge, spin–orbit coupling mixes them, which can brighten a weak or forbidden transition, though not one that parity forbids, and can shrink the spread between polarisations.", "Coordinates of k are in the reciprocal axes of the conventional cell.", "The remaining notes are on the crystal's structure and ground state.", "The gap in r²SCAN+rVV10 is typically 20 to 30% too narrow, by our tests."], "values": {"refractive_index_at_long_wavelengths": 1.72, "electronic_permittivity": 2.96, "refractive_index_at_589_nm": 1.76, "refractive_index_at_589_nm_by_polarisation": {"along b": 1.73, "at 35° from c": 1.75, "at 30° from a": 1.79}, "birefringence_at_long_wavelengths": 0.054, "birefringence_at_589_nm": 0.056, "abbe_number": 27, "onset_of_direct_absorption_at_1_per_μm_eV": 4.87, "onset_above_band_gap_eV": 0.45, "onset_of_direct_absorption_at_10_per_μm_eV": 4.98, "direct_absorption_at_589_nm_per_μm": 0, "efficiency_of_an_ideal_solar_cell_0.5_μm_thick_by_direct_absorption_percent": 0.0}, "structure": {"cell": {"a": 6.781, "b": 4.931, "c": 17.009, "beta": 94.86}, "sites": [["Na", "2a", 0.1574, -0.013, 0.0115], ["H", "2a", 0.0121, 0.6125, 0.4601], ["H", "2a", 0.027, 0.6559, 0.8608], ["H", "2a", 0.0722, 0.3077, 0.4109], ["H", "2a", 0.0621, 0.0704, 0.6426], ["H", "2a", 0.0907, 0.9029, 0.1793], ["H", "2a", 0.0906, 0.025, 0.835], ["H", "2a", 0.1228, 0.6797, 0.7054], ["H", "2a", 0.2652, 0.4818, 0.0661], ["H", "2a", 0.2945, 0.4872, 0.9767], ["H", "2a", 0.3177, 0.9589, 0.8607], ["H", "2a", 0.2944, 0.7523, 0.4012], ["H", "2a", 0.3023, 0.3205, 0.7799], ["H", "2a", 0.4755, 0.1111, 0.4767], ["H", "2a", 0.4742, 0.8215, 0.1074], ["H", "2a", 0.4725, 0.1412, 0.1062], ["C", "2a", 0.039, 0.9682, 0.5856], ["C", "2a", 0.2495, 0.5869, 0.6813], ["C", "2a", 0.3108, 0.6667, 0.6084], ["C", "2a", 0.3529, 0.3818, 0.7238], ["C", "2a", 0.4224, 0.8435, 0.3774], ["C", "2a", 0.4773, 0.5464, 0.5796], ["C", "2a", 0.4833, 0.7588, 0.3049], ["O", "2a", 0.0842, 0.6288, 0.2312], ["O", "2a", 0.1015, 0.0642, 0.1445], ["O", "2a", 0.1829, 0.9465, 0.8775], ["O", "2a", 0.1903, 0.487, 0.0138], ["O", "2a", 0.2187, 0.8578, 0.5613], ["O", "2a", 0.4334, 0.4885, 0.1489], ["O", "2a", 0.4909, 0.9804, 0.0737], ["Te", "2a", 0.3207, 0.4378, 0.245]], "relaxed_in": "r²SCAN+rVV10", "starting_structure": "a measured one from the Crystallography Open Database"}, "ground_state": {"method": "r²SCAN+rVV10", "program": "dft", "energy_above_hull_meV_per_atom": 161, "magnetic_order": "none"}, "notes_on_the_results": {"notes": ["Every transition is moved up by 0.93 eV, which makes the least direct gap 4.77 eV, as in HSE06. The band gap in HSE06 is 4.42 eV, and without phonons nothing is absorbed between the two.", "The transition across r²SCAN+rVV10's least direct gap, at the zone-boundary point k = (0.5, 0, 0), is weak: its Kane energy 2|p|²/m is 0.10 eV, as a mean over polarisations. That is summed over the 2 transitions within about 0.03 eV of the lowest. The first transition at that point whose mean Kane energy is 1 eV or more lies 0.73 eV higher.", "Some polarisation reaches 1 per μm at 4.79 eV, and at 4.95 eV all of them do, a spread of 0.16 eV. The first polarisation lies at 39° from c and the last at 39° from a, 85° apart.", "Up to 12 eV, the mean ε₂, smoothed, has peaks of 3.8 at 5.5 eV, 3.0 at 6.5 eV and 2.1 at 8.8 eV.", "The onsets share the error of HSE06's gap. In our tests on crystals other than halides to which it gave 4 to 6 eV, HSE06 missed 14 measured band gaps by 0.4 eV on average, nearly always too narrow, and 28 edges of absorption by as much, either way.", "The remaining notes are on the crystal's structure and ground state.", "Its volume ends 5% smaller than in the measured structure from which it began. The calculation leaves out thermal and zero-point expansion."]}, "run_times": {"this_property": ["HSE06 single point with band energies (62 atoms, 12 k-points, bands at 7 k-points): 2.5 min on 16 vCPUs (AMD EPYC).", "r²SCAN+rVV10 single point with independent-particle optics, 2 runs (62 atoms, 36 k-points): 48 s (1 k-point for the optics, 91 empty bands) and 14 min (143 empty bands) on 16 vCPUs (AMD EPYC).", "Together these used 4.7 vCPU-hours."]}}